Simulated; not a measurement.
{"formula": "PdBi", "space_group": "P2_1/c", "property": "Bader charges", "method": {"name": "r²SCAN, with Bader's analysis of the density", "program": "our DFT code", "known_error": "In our tests on over 100 crystals, our DFT code's and VASP's mean charges of an element differed by 0.01 e in the median, and by about 0.3 e at most, in perchlorates, where our DFT code's match a calculation with all the electrons."}, "notes": ["A Bader charge is not an oxidation state: in a salt it's usually smaller, and in an alloy it also counts how the atoms share the space.", "Our own script averages the atoms' charges, and gives any maximum of the density on a bond between two like atoms of a non-metal or metalloid to those atoms.", "Electrons between the atoms, as in an electride, count as an atom's unless the density has a maximum there.", "The values leave out spin–orbit coupling.", "The remaining notes are on the crystal's structure and ground state.", "A real form can lie above another if it is made at high pressure or temperature. DFT can also misrank two forms, as r²SCAN puts rutile above anatase, and hcp Co above bcc."], "values": {"mean_charges_e": {"Pd": -0.41, "Bi": 0.41}, "mean_basin_volumes_Å3": {"Pd": 18.9, "Bi": 24.0}}, "structure": {"cell": {"a": 5.65, "b": 10.792, "c": 5.708, "beta": 100.09}, "sites": [["Pd", "4e", 0.1, 0.0813, 0.34], ["Pd", "4e", 0.3306, 0.5902, 0.5667], ["Bi", "4e", 0.1483, 0.1424, 0.8555], ["Bi", "4e", 0.3816, 0.6393, 0.0877]], "relaxed_in": "r²SCAN", "starting_structure": "a calculated one from the Materials Project"}, "ground_state": {"method": "r²SCAN", "program": "our DFT code", "energy_above_hull_meV_per_atom": 37, "magnetic_order": "none"}, "notes_on_the_results": {"notes": ["The remaining notes are on the crystal's structure and ground state.", "The crystal's relaxation began in space group P2_1 with 16 atoms in the primitive cell, and ended within 0.03 Å of the higher symmetry of space group P2_1/c.", "The crystal lies 37 meV per atom above another structure of this formula, a measured one (COD 9004224) in space group P6_3/mmc."]}, "run_times": {"this_property": ["Our DFT code, r²SCAN single point with Bader charges (16 atoms, 270 k-points): 58 s on 16 vCPUs (AMD EPYC)."]}}